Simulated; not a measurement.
{"property": "core-level binding energies and their shifts (XPS)", "surface": "bare C54-TiSi₂(001)", "species": "SiCl2 (silicon dichloride), adsorbed whole. Its Si is bonded to 2 Si and 2 Ti of the surface; 2 of its Cl are each bonded to 1 Ti of the surface.", "structure_from": "r²SCAN+rVV10 in our DFT code relaxed it, after a search with a learned potential. It's the lowest structure found in which the adsorbate stays whole, but the search also met a lower product of a reaction. In that functional it lies at -3.15 eV from the clean slab and the free adsorbate.", "series": ["Core levels after adsorption of SiCl2 on bare silicides and aluminides, changing the compound"], "slab": "The slab was cut from the bulk crystal, with 4 atomic layers. The lowest 2 are held at the bulk's places. Here its cell has 32 Ti, 65 Si and 2 Cl in all, on 1.57 nm², which makes 0.64 of the added species per nm². This four-layer slab takes a slight (2×1) distortion, which is calculated and not a measured one. The clean face is metastable, as a rearranged form of a slab of 96 atoms lies about 1.1 eV lower in r²SCAN+rVV10.", "definition": "A binding energy is the energy that takes one electron out of that atom's core shell, with the other electrons relaxed and the nuclei held, as in the main line of an X-ray photoelectron spectrum (XPS). It counts from the Fermi level. For a shift from a gas, the clean face's work function is added. A shift is this line less the other, so that a positive one is a higher binding energy. Its initial-state part is the change in the depth of the shell's Kohn–Sham level without a hole, and its final-state part is the rest, which is negative where the hole is better screened. Satellites, multiplets and vibrations are left out.", "method": "Plane-wave PAW DFT in VASP 6.6.1, in r²SCAN, RPBE and PBEsol, all on that one structure, with a cutoff of 450 eV, real-space projectors, Gaussian smearing of 0.15 eV, a Γ-centred 3×3 mesh, and the Coulomb kernel cut off across the vacuum. The PAW files are Ti_sv, Si_GW and Cl_GW. Each energy is the difference of two self-consistent total energies, with and without the hole (ΔSCF). The hole is spherical and has no spin, and the rest of the core is frozen. The runs have no spin. The electron goes to the Fermi level. Our own classical correction, for a charge and its mirror image with the calculated dipole, takes out the repulsion of the hole's periodic images. Charges are Bader's, from critic2, and count the hole's own. They're only a rough guide to a shift, since a hole makes its atom's basin swell, and the border between two atoms of one element moves easily. So a species' gain of Bader electrons overstates what the hole draws from the slab, most of all where its atom is bonded to the surface. A bond here is a distance within about 0.4 Å of the sum of two covalent radii.", "scale": "The calculation gives only differences, so each functional is made to match one measured line of each element, which no shift depends on: Si 2p3/2 at 107.1 eV in SiH4 gas (our estimate from the 107.3 eV that Ozaki et al., 2016 give for Si 2p, which we take for the doublet's centre); Cl 2p3/2 at 207.39 eV in HCl gas (as given by Beach, 1985); Ti 2p3/2 at 453.8 eV from the Fermi level in titanium (as given by the X-Ray Data Booklet).", "known_errors": "Our lab check was on faces of metals, clean and with atoms or small molecules. r²SCAN missed 19 measured shifts of the substrate's own top atoms by 0.07 eV on average, or 20% of their mean size (RPBE by 0.06 eV and PBEsol by 0.06 eV), and by 0.1 at most, and had the right sign in 15 of the 15 of 0.2 eV or more. It missed 34 binding energies by 0.20 eV on average, or 0.05% (RPBE by 0.26 eV and PBEsol by 0.27 eV), and by 0.7 at most. In a change of those from one species or surface to another it missed by 0.29 eV, or 23% of the changes' mean size. That met our own marks. It had no case like this one, with such a species on this sort of substrate, so these values' errors may be larger. The scale of Ti is set in a metallic crystal, and carries over to other materials less well. On such scales r²SCAN's binding energies of gases were off from measurements by -0.1 to +0.1 eV for Sn, -1.2 to -0.3 eV for Ti, -1.1 to -0.3 eV for Cr, +0.3 to +0.4 eV for Fe and +0.2 to +0.9 eV for Co (at most 0.3%), and no other element was tested. A distance between such a line and another element's has that error too, and shifts between like compounds should be surer. On the molecules by which we chose the PAW files, r²SCAN's shifts differed on average from those of all-electron PySCF, whose whole core relaxes, by 0.18 eV for Si (7%; 6 molecules; 0.11 eV in the final-state part alone), 0.09 eV for Cl (3%; 7 molecules; 0.03 eV in the final-state part alone) and 0.09 eV for Ti (3%; 3 molecules; 0.10 eV in the final-state part alone). In tests on Al, Cu or Ru, a line moved by 0.02 eV on average and 0.07 at most with the holes twice as far apart, at the same coverage (6 holes, in PBEsol); by 0.01 eV on average and 0.02 at most with a finer k-mesh (6 holes, in PBEsol); by 0.04 eV on average and 0.14 at most with a cutoff of 600 eV and exact projectors (6 holes, in r²SCAN). At the top of a tall species the holes' distance moved one by 0.11 eV. No thicker slab of a metal was tested. No shift of a surface species from a free molecule was checked against measurements, and such a one also has the error of the face's vacuum level. The lines are for this coverage, and include the field of the species in the other cells. In three PBEsol tests outside metals, a quarter of the coverage moved a line by 0.14 to 0.37 eV, or 14 to 27% of the species' change to the vacuum level. A line also depends on its structure: bonds 0.02 Å shorter moved one molecule's Hf 4f by 0.22 eV.", "substrate": {"about": "Its own lines are of a hole in a supercell of 108 atoms of the bulk crystal, at the slab's calculated lattice. The scales' crystals have lattices of their own, so even a pure metal's line can differ a little from the one that sets its scale.", "binding_energy_eV": {"Ti 2p3/2": {"r²SCAN": 453.35, "RPBE": 453.39, "PBEsol": 453.36}, "Si 2p3/2": {"r²SCAN": 98.97, "RPBE": 99.08, "PBEsol": 99.16}}, "clean_face's_work_function_eV": {"r²SCAN": 3.76, "RPBE": 3.66, "PBEsol": 3.84}, "work_function_with_the_species_in_r²SCAN_eV": 3.98}, "lines": [{"line": "Si 2p3/2", "atom": "Si1", "which_is": "Si in SiCl2, bonded to 2 Cl, and to 2 Si and 2 Ti of the surface", "atoms_like_it_with_itself": 1, "bond_lengths_ang": {"Cl": [2.15, 2.15], "surface Si": [2.24, 2.24], "surface Ti": [2.84, 2.84]}, "height_over_the_clean_face's_outermost_heavy_atom_ang": 1.5, "binding_energy_eV": {"r²SCAN": 100.48, "RPBE": 100.46, "PBEsol": 100.53}, "shifts": [{"from": "the substrate's own line", "eV": {"r²SCAN": 1.51, "RPBE": 1.38, "PBEsol": 1.37}, "initial-state_part_in_r²SCAN_eV": 1.5, "final-state_part_in_r²SCAN_eV": 0.01}, {"from": "free SiCl2's Si bonded to 2 Cl", "eV": {"r²SCAN": -4.98, "RPBE": -4.95, "PBEsol": -4.86}, "initial-state_part_in_r²SCAN_eV": -1.06, "final-state_part_in_r²SCAN_eV": -3.92}], "in_r²SCAN": {"bader_charge_without_and_with_the_hole_e": [0.68, -0.51], "species'_gain_of_bader_electrons_with_the_hole": 1.78, "correction_for_the_hole's_images_already_included_eV": 0.0}}, {"line": "Cl 2p3/2", "atom": "Cl2", "which_is": "Cl in SiCl2, bonded to Si, and to Ti of the surface", "atoms_like_it_with_itself": 2, "bond_lengths_ang": {"Si": [2.15], "surface Ti": [2.8]}, "height_over_the_clean_face's_outermost_heavy_atom_ang": 2.7, "binding_energy_eV": {"r²SCAN": 199.56, "RPBE": 199.5, "PBEsol": 199.52}, "shifts": [{"from": "free SiCl2's Cl bonded to Si", "eV": {"r²SCAN": -2.81, "RPBE": -2.9, "PBEsol": -2.78}, "initial-state_part_in_r²SCAN_eV": -0.09, "final-state_part_in_r²SCAN_eV": -2.72}], "in_r²SCAN": {"bader_charge_without_and_with_the_hole_e": [-0.76, -0.12], "species'_gain_of_bader_electrons_with_the_hole": 0.89, "correction_for_the_hole's_images_already_included_eV": -0.01}}, {"line": "Ti 2p3/2", "atom": "Ti3", "which_is": "surface Ti bonded to 8 Si, and to Cl and Si of the species", "atoms_like_it_with_itself": 2, "bond_lengths_ang": {"Si": "2.55 to 3.03", "species Cl": [2.8], "species Si": [2.84]}, "height_over_the_clean_face's_outermost_heavy_atom_ang": 0.0, "binding_energy_eV": {"r²SCAN": 453.84, "RPBE": 453.84, "PBEsol": 453.82}, "shifts": [{"from": "the substrate's own line", "eV": {"r²SCAN": 0.48, "RPBE": 0.45, "PBEsol": 0.46}, "initial-state_part_in_r²SCAN_eV": 0.9, "final-state_part_in_r²SCAN_eV": -0.42}], "in_r²SCAN": {"bader_charge_without_and_with_the_hole_e": [1.26, 0.86], "correction_for_the_hole's_images_already_included_eV": 0.0}}, {"line": "Si 2p3/2", "atom": "Si4", "which_is": "surface Si bonded to 4 Ti and 2 Si, and to Si of the species", "atoms_like_it_with_itself": 2, "bond_lengths_ang": {"Ti": [2.53, 2.58, 2.94, 3.03], "Si": [2.55, 2.55], "species Si": [2.24]}, "height_over_the_clean_face's_outermost_heavy_atom_ang": 0.0, "binding_energy_eV": {"r²SCAN": 99.15, "RPBE": 99.24, "PBEsol": 99.33}, "shifts": [{"from": "the substrate's own line", "eV": {"r²SCAN": 0.18, "RPBE": 0.16, "PBEsol": 0.17}, "initial-state_part_in_r²SCAN_eV": 0.18, "final-state_part_in_r²SCAN_eV": 0.0}], "in_r²SCAN": {"bader_charge_without_and_with_the_hole_e": [-0.29, -1.33], "correction_for_the_hole's_images_already_included_eV": 0.0}}], "agreement_of_the_functionals": {"shifts_whose_sign_they_agree_on": 5, "shifts_whose_sign_they_disagree_on": 0, "their_mean_span": "0.09 eV, or 4% of the shifts' mean size"}, "clean_face's_top_atoms'_binding_energies_in_r²SCAN_eV": ["Si bonded to 2 Si and 4 Ti, 0.1 Å deep: 99.04", "Ti bonded to 8 Si, 0.1 Å deep: 453.74", "Ti bonded to 10 Si, 2.2 Å deep: 453.35", "Ti bonded to 10 Si, 2.1 Å deep: 453.68", "Si bonded to 2 Si and 5 Ti, 2.2 Å deep: 99.11"], "structure": {"about": "In Å, with z along the outward normal. The atoms with lines are numbered, and the rest of the species and the slab's nearest atoms follow.", "cell_ang": [[12.547, 0.0, 0.0], [-1.763, 12.492, 0.0], [0.0, 0.0, 20.0]], "atoms": ["Si1 0.00 0.00 0.00", "Cl2 0.48 1.69 1.25", "Ti3 0.56 2.37 -1.46", "Si4 1.70 -0.35 -1.43", "Cl -0.48 -1.69 1.25", "Si -1.70 0.35 -1.43", "Ti 1.78 -1.56 -3.64", "Si 0.93 1.00 -3.57", "Si 2.40 -2.80 -1.51", "Si 3.27 1.65 -1.52", "Si 0.00 3.63 -3.64", "Ti 4.24 -0.77 -1.54", "Si -0.33 4.79 -1.53", "Ti -0.56 -2.37 -1.46", "Si 2.20 4.68 -1.54", "Si -2.40 2.80 -1.51", "Si 3.58 0.52 -3.66", "Ti 2.70 3.14 -3.58", "Ti -1.78 1.56 -3.64", "Si -0.93 -1.00 -3.57"]}, "run_times": ["the ground state of a slab in VASP, in PBEsol and then RPBE and then r²SCAN (99 atoms): 1,904 s on 16 vCPUs (Intel Xeon).", "a core hole of a slab in VASP, in PBEsol and then RPBE and then r²SCAN, 4 runs (99 atoms): 2,536 to 3,662 s each on 16 vCPUs (AMD EPYC, Intel Xeon)."]}